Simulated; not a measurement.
{"formula": "YZnF6", "space_group": "Fm-3m", "property": "plasma frequency and Fermi velocity", "method": {"name": "r²SCAN", "program": "Our DFT code and BoltzTraP2 26.3.1", "known_error": "In our tests on 28 metals, its plasma frequencies missed the measured ones by 13% in the median and were mostly too high, most of all in the magnets Fe and FeSn, at 1.7 and 2.6 times the measured."}, "notes": ["BoltzTraP2 interpolated the bands from 145 irreducible k-points. The sums over the Fermi surface are at 300 K, without spin–orbit coupling. The plasma frequency is Drude's, unscreened. All electrons are taken to have one mean free path λ, which isn't calculated. Correlations that make electrons heavier are left out.", "These are the figures of the magnetic order that is given, and can change much with that order.", "The remaining notes are on the crystal's structure and ground state.", "Without a U, r²SCAN can turn an insulating oxide or halide with moments into a metal.", "r²SCAN can give a metal moments that are too large, or that the real one lacks, and can choose the wrong order."], "caution": "The crystal's structure or ground state is in some doubt; see the notes after the results.", "values": {"plasma_frequency_eV": 1.9, "rms_fermi_velocity_1e5_m_per_s": 2.75, "resistivity_times_mean_free_path_1e-16_ohm_m2": 38.1, "spin_polarisation_of_current_percent": -100}, "structure": {"cell": {"a": 8.16}, "sites": [["Y", "4a", 0, 0, 0], ["Zn", "4b", 0.5, 0.5, 0.5], ["F", "24e", 0.2646, 0, 0]], "relaxed_in": "r²SCAN", "starting_structure": "a calculated one from the Alexandria database"}, "ground_state": {"method": "r²SCAN", "program": "our DFT code", "energy_above_hull_meV_per_atom": 154, "magnetic_order": "ferromagnetic", "kind_of_order_is_decided_in_this_method": false}, "repeats": [{"of": "a sum over the Fermi surface", "report": ["Fermi surface at 300 K, on the structure that our DFT code relaxed, by BoltzTraP2 on VASP's bands in r²SCAN without spin–orbit coupling.", "The plasma frequency is 1.90 eV in all directions. The root-mean-square velocity is 2.74 × 10⁵ m/s.", "With one mean free path for all electrons, the resistivity times that path is 38.1 × 10⁻¹⁶ Ω m² in all directions.", "The mean plasma frequency is 0.00 eV for the majority spin and 1.90 eV for the minority spin, which add in squares. In this sum the two have 0.00 and 0.31 states per eV and atom. With one relaxation time, the current's spin polarisation is 100%, in favour of the minority spin.", "Each run chooses its own uniform k-mesh, which here has 4,096 points, so part of any difference from another run may be the mesh's."], "run_times": {"this_calculation": ["BoltzTraP2, band interpolation and Boltzmann transport, 3 runs (8 atoms, 7 bands): from 4 s (145 irreducible k-points) to 5 s (72 irreducible k-points) on 4 vCPUs (AMD EPYC), summing to 14 s."]}}], "notes_on_the_results": {"notes": ["The mean plasma frequency is 0.00 eV for the majority spin and 1.90 eV for the minority spin, which add in squares. In these sums the two spins have 0.00 and 0.31 states per eV and atom. With one relaxation time, the current's spin polarisation is 100%, in favour of the minority spin.", "The remaining notes are on the crystal's structure and ground state.", "The magnetic order is undecided, since the lowest states are too close to rank with confidence.", "The Zn ions lie on a symmetry axis and, by a rough count from the net moment, may have their d level partly filled. Uniform strains that split it led to no clearly lower state, but no run started from a Jahn–Teller distortion that alternates from ion to ion. So r²SCAN could have missed a gap that needs such a distortion, or an order of the orbitals or charges."]}, "run_times": {"this_property": ["Our DFT code, r²SCAN single point with band energies (8 atoms, 1,024 k-points, bands at 29 k-points, spin-polarised): 23 s on 4 vCPUs (Intel Xeon).", "Our DFT code, r²SCAN single point with band energies, 4 runs (8 atoms, 1,024 k-points, spin-polarised): from 6 s (bands at 72 k-points) to 16 s (bands at 320 k-points) on 16 vCPUs, summing to 41 s.", "BoltzTraP2, band interpolation and Boltzmann transport, 3 runs (8 atoms, 7 bands): from 4 s (145 irreducible k-points) to 5 s (72 irreducible k-points) on 4 vCPUs (AMD EPYC), summing to 14 s.", "Together these used 13 vCPU-minutes."]}}